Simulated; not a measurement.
{"property": "core-level binding energies and their shifts (XPS)", "surface": "bare Rh(111)", "species": "What this step leaves on the surface.", "step": "Dissociative adsorption, on bare Rh(111): AlCl₃ monomer dissociates at its bond to Cl", "equation": "AlCl₃ → AlCl₂* + Cl*", "notation": "A star marks what is bound to the surface. AlCl₃ arrives as a monomer. Such compounds can form dimers or chains, and the energies leave out what it takes to part those.", "molecules": ["AlCl₃, aluminium trichloride"], "structure_from": "r²SCAN+rVV10 in our DFT code relaxed it, after a search with a learned potential. In that functional the step's energy is -2.71 eV, where a negative one is downhill. That doesn't show that the step occurs, and the product may have lower forms.", "series": ["Core levels after a step on several surfaces: AlCl₃ monomer dissociates at its bond to Cl, changing the surface", "Core levels after a step on bare Rh(111): MCl₃ dissociates at its bond to Cl, changing the central atom M", "Core levels after a step on bare Rh(111): AlL₃ dissociates at its bond to L, changing the ligand L"], "slab": "The slab was cut from the bulk crystal, with 4 atomic layers. The lowest 2 are held at the bulk's places. Here its cell has 64 Rh, Al and 3 Cl in all, on 0.99 nm², which makes 1.01 of the added species per nm².", "definition": "A binding energy is the energy that takes one electron out of that atom's core shell, with the other electrons relaxed and the nuclei held, as in the main line of an X-ray photoelectron spectrum (XPS). It counts from the Fermi level. For a shift from a gas, the clean face's work function is added. A shift is this line less the other, so that a positive one is a higher binding energy. Its initial-state part is the change in the depth of the shell's Kohn–Sham level without a hole, and its final-state part is the rest, which is negative where the hole is better screened. Satellites, multiplets and vibrations are left out.", "method": "Plane-wave PAW DFT in VASP 6.6.1, in r²SCAN, RPBE and PBEsol, all on that one structure, with a cutoff of 450 eV, real-space projectors, Gaussian smearing of 0.15 eV, a Γ-centred 3×3 mesh, and the Coulomb kernel cut off across the vacuum. The PAW files are Rh, Al_GW and Cl_GW. Each energy is the difference of two self-consistent total energies, with and without the hole (ΔSCF). The hole is spherical and has no spin, and the rest of the core is frozen. The runs have no spin. The electron goes to the Fermi level. Our own classical correction, for a charge and its mirror image with the calculated dipole, takes out the repulsion of the hole's periodic images. Charges are Bader's, from critic2, and count the hole's own. They're only a rough guide to a shift, since a hole makes its atom's basin swell, and the border between two atoms of one element moves easily. So a species' gain of Bader electrons overstates what the hole draws from the slab, most of all where its atom is bonded to the surface. A bond here is a distance within about 0.4 Å of the sum of two covalent radii.", "scale": "The calculation gives only differences, so each functional is made to match one measured line of each element, which no shift depends on: Al 2p3/2 at 72.7 eV from the Fermi level in aluminium (as given by Preobrajenski et al., 2021); Cl 2p3/2 at 207.39 eV in HCl gas (as given by Beach, 1985); Rh 3d5/2 at 307.2 eV from the Fermi level in rhodium (as given by the X-Ray Data Booklet).", "known_errors": "Our lab check was on faces of metals, clean and with atoms or small molecules. r²SCAN missed 19 measured shifts of the substrate's own top atoms by 0.07 eV on average, or 20% of their mean size (RPBE by 0.06 eV and PBEsol by 0.06 eV), and by 0.1 at most, and had the right sign in 15 of the 15 of 0.2 eV or more. It missed 34 binding energies by 0.20 eV on average, or 0.05% (RPBE by 0.26 eV and PBEsol by 0.27 eV), and by 0.7 at most. In a change of those from one species or surface to another it missed by 0.29 eV, or 23% of the changes' mean size. That met our own marks. It had no case like this one, with such a species on this sort of substrate, so these values' errors may be larger. The scale of Al is set in a metallic crystal, and carries over to other materials less well. On such scales r²SCAN's binding energies of gases were off from measurements by -0.1 to +0.1 eV for Sn, -1.2 to -0.3 eV for Ti, -1.1 to -0.3 eV for Cr, +0.3 to +0.4 eV for Fe and +0.2 to +0.9 eV for Co (at most 0.3%), and no other element was tested. A distance between such a line and another element's has that error too, and shifts between like compounds should be surer. On the molecules by which we chose the PAW files, r²SCAN's shifts differed on average from those of all-electron PySCF, whose whole core relaxes, by 0.15 eV for Al (6%; 6 molecules; 0.09 eV in the final-state part alone) and 0.09 eV for Cl (3%; 7 molecules; 0.03 eV in the final-state part alone). No all-electron calculation has tested the frozen core of Rh. In tests on Al, Cu or Ru, a line moved by 0.02 eV on average and 0.07 at most with the holes twice as far apart, at the same coverage (6 holes, in PBEsol); by 0.01 eV on average and 0.02 at most with a finer k-mesh (6 holes, in PBEsol); by 0.04 eV on average and 0.14 at most with a cutoff of 600 eV and exact projectors (6 holes, in r²SCAN). At the top of a tall species the holes' distance moved one by 0.11 eV. No thicker slab of a metal was tested. No shift of a surface species from a free molecule was checked against measurements, and such a one also has the error of the face's vacuum level. The lines are for this coverage, and include the field of the species in the other cells. In three PBEsol tests outside metals, a quarter of the coverage moved a line by 0.14 to 0.37 eV, or 14 to 27% of the species' change to the vacuum level. A line also depends on its structure: bonds 0.02 Å shorter moved one molecule's Hf 4f by 0.22 eV.", "substrate": {"about": "Its own lines are of a hole in a supercell of 64 atoms of the bulk crystal, at the slab's calculated lattice. The scales' crystals have lattices of their own, so even a pure metal's line can differ a little from the one that sets its scale.", "binding_energy_eV": {"Rh 3d5/2": {"r²SCAN": 307.22, "RPBE": 307.22, "PBEsol": 307.22}}, "clean_face's_work_function_eV": {"r²SCAN": 5.14, "RPBE": 4.97, "PBEsol": 5.29}, "work_function_with_the_species_in_r²SCAN_eV": 5.58}, "lines": [{"line": "Al 2p3/2", "atom": "Al1", "which_is": "Al in AlCl2, bonded to 2 Cl, and to 3 Rh of the surface", "atoms_like_it_with_itself": 1, "bond_lengths_ang": {"Cl": [2.1, 2.24], "surface Rh": [2.44, 2.44, 2.86]}, "height_over_the_clean_face's_outermost_heavy_atom_ang": 2.0, "binding_energy_eV": {"r²SCAN": 73.02, "RPBE": 73.02, "PBEsol": 72.98}, "shifts": [{"from": "free AlCl3's Al bonded to 3 Cl", "eV": {"r²SCAN": -4.49, "RPBE": -4.4, "PBEsol": -4.14}, "initial-state_part_in_r²SCAN_eV": -1.29, "final-state_part_in_r²SCAN_eV": -3.2}], "in_r²SCAN": {"bader_charge_without_and_with_the_hole_e": [2.14, 1.5], "species'_gain_of_bader_electrons_with_the_hole": 1.45, "correction_for_the_hole's_images_already_included_eV": -0.01}}, {"line": "Cl 2p3/2", "atom": "Cl2", "which_is": "Cl, bonded to 3 Rh of the surface", "atoms_like_it_with_itself": 1, "bond_lengths_ang": {"surface Rh": [2.43, 2.43, 2.43]}, "height_over_the_clean_face's_outermost_heavy_atom_ang": 1.9, "binding_energy_eV": {"r²SCAN": 198.56, "RPBE": 198.65, "PBEsol": 198.7}, "shifts": [{"from": "free AlCl3's Cl bonded to Al", "eV": {"r²SCAN": -2.73, "RPBE": -2.73, "PBEsol": -2.45}, "initial-state_part_in_r²SCAN_eV": 0.98, "final-state_part_in_r²SCAN_eV": -3.71}], "in_r²SCAN": {"bader_charge_without_and_with_the_hole_e": [-0.39, 0.0], "species'_gain_of_bader_electrons_with_the_hole": 0.65, "correction_for_the_hole's_images_already_included_eV": -0.01}}, {"line": "Cl 2p3/2", "atom": "Cl3", "which_is": "Cl in AlCl2, bonded to Al, and to Rh of the surface", "atoms_like_it_with_itself": 1, "bond_lengths_ang": {"Al": [2.24], "surface Rh": [2.46]}, "height_over_the_clean_face's_outermost_heavy_atom_ang": 2.6, "binding_energy_eV": {"r²SCAN": 198.43, "RPBE": 198.47, "PBEsol": 198.46}, "shifts": [{"from": "free AlCl3's Cl bonded to Al", "eV": {"r²SCAN": -2.86, "RPBE": -2.91, "PBEsol": -2.7}, "initial-state_part_in_r²SCAN_eV": 0.24, "final-state_part_in_r²SCAN_eV": -3.1}], "in_r²SCAN": {"bader_charge_without_and_with_the_hole_e": [-0.67, -0.08], "species'_gain_of_bader_electrons_with_the_hole": 0.56, "correction_for_the_hole's_images_already_included_eV": -0.03}}, {"line": "Cl 2p3/2", "atom": "Cl4", "which_is": "Cl in AlCl2, bonded to Al", "atoms_like_it_with_itself": 1, "bond_lengths_ang": {"Al": [2.1]}, "height_over_the_clean_face's_outermost_heavy_atom_ang": 3.7, "binding_energy_eV": {"r²SCAN": 198.33, "RPBE": 198.38, "PBEsol": 198.32}, "shifts": [{"from": "free AlCl3's Cl bonded to Al", "eV": {"r²SCAN": -2.97, "RPBE": -2.99, "PBEsol": -2.84}, "initial-state_part_in_r²SCAN_eV": -0.79, "final-state_part_in_r²SCAN_eV": -2.18}], "in_r²SCAN": {"bader_charge_without_and_with_the_hole_e": [-0.8, -0.04], "species'_gain_of_bader_electrons_with_the_hole": 0.6, "correction_for_the_hole's_images_already_included_eV": -0.14}}, {"line": "Rh 3d5/2", "atom": "Rh5", "which_is": "surface Rh bonded to 9 Rh, and to Cl and Al of the species", "atoms_like_it_with_itself": 1, "bond_lengths_ang": {"Rh": "2.65 to 2.73", "species Cl": [2.46], "species Al": [2.86]}, "height_over_the_clean_face's_outermost_heavy_atom_ang": 0.1, "binding_energy_eV": {"r²SCAN": 307.02, "RPBE": 307.0, "PBEsol": 307.0}, "shifts": [{"from": "the substrate's own line", "eV": {"r²SCAN": -0.2, "RPBE": -0.22, "PBEsol": -0.22}, "initial-state_part_in_r²SCAN_eV": -0.29, "final-state_part_in_r²SCAN_eV": 0.09}], "in_r²SCAN": {"bader_charge_without_and_with_the_hole_e": [0.06, -0.06], "correction_for_the_hole's_images_already_included_eV": 0.0}}, {"line": "Rh 3d5/2", "atom": "Rh6", "which_is": "surface Rh bonded to 9 Rh, and to Al of the species", "atoms_like_it_with_itself": 2, "bond_lengths_ang": {"Rh": "2.62 to 2.76", "species Al": [2.44]}, "height_over_the_clean_face's_outermost_heavy_atom_ang": 0.0, "binding_energy_eV": {"r²SCAN": 306.86, "RPBE": 306.84, "PBEsol": 306.82}, "shifts": [{"from": "the substrate's own line", "eV": {"r²SCAN": -0.36, "RPBE": -0.38, "PBEsol": -0.4}, "initial-state_part_in_r²SCAN_eV": -0.53, "final-state_part_in_r²SCAN_eV": 0.17}], "in_r²SCAN": {"bader_charge_without_and_with_the_hole_e": [-0.48, -0.51], "correction_for_the_hole's_images_already_included_eV": 0.0}}, {"line": "Rh 3d5/2", "atom": "Rh7", "which_is": "surface Rh bonded to 9 Rh, and to Cl of the species", "atoms_like_it_with_itself": 3, "bond_lengths_ang": {"Rh": "2.62 to 2.75", "species Cl": [2.43]}, "height_over_the_clean_face's_outermost_heavy_atom_ang": 0.0, "binding_energy_eV": {"r²SCAN": 306.9, "RPBE": 306.89, "PBEsol": 306.9}, "shifts": [{"from": "the substrate's own line", "eV": {"r²SCAN": -0.32, "RPBE": -0.33, "PBEsol": -0.32}, "initial-state_part_in_r²SCAN_eV": -0.38, "final-state_part_in_r²SCAN_eV": 0.06}], "in_r²SCAN": {"bader_charge_without_and_with_the_hole_e": [0.07, -0.05], "range_of_the_like_atoms'_initial-state_shifts_from_this_one_eV": [-0.04, 0.02], "correction_for_the_hole's_images_already_included_eV": 0.0}}], "agreement_of_the_functionals": {"shifts_whose_sign_they_agree_on": 7, "shifts_whose_sign_they_disagree_on": 0, "their_mean_span": "0.15 eV, or 8% of the shifts' mean size"}, "clean_face's_top_atoms'_binding_energies_in_r²SCAN_eV": ["Rh bonded to 9 Rh, 0.0 Å deep: 306.79", "Rh bonded to 12 Rh, 2.2 Å deep: 307.41"], "structure": {"about": "In Å, with z along the outward normal. The atoms with lines are numbered, and the rest of the species and the slab's nearest atoms follow.", "cell_ang": [[10.714, 0.0, 0.0], [-5.357, 9.279, 0.0], [0.0, 0.0, 21.0]], "atoms": ["Al1 0.00 0.00 0.00", "Cl2 -4.52 -4.16 -0.14", "Cl3 -1.88 -1.09 0.55", "Cl4 1.02 0.61 1.73", "Rh5 -1.85 -1.07 -1.90", "Rh6 -0.52 1.29 -2.00", "Rh7 -5.90 -3.36 -1.98", "Rh -4.52 -5.74 -1.98", "Rh -3.15 -3.38 -1.99", "Rh 0.88 -1.09 -2.00", "Rh -7.19 -2.62 -4.14", "Rh -1.87 3.56 -2.01", "Rh 0.84 2.04 -4.15", "Rh -8.55 -3.38 -2.01", "Rh -7.21 -1.06 -2.01", "Rh -1.85 2.03 -4.18", "Rh -0.50 -0.29 -4.15", "Rh -3.19 1.27 -2.01", "Rh -5.86 -4.93 -4.17", "Rh -4.53 -1.03 -2.02", "Rh -4.52 -2.61 -4.17", "Rh -1.85 -2.61 -4.12", "Rh 2.18 1.25 -1.99", "Rh -0.48 -3.40 -2.01", "Rh -3.17 -0.29 -4.15"]}, "run_times": ["the ground state of a slab in VASP, in PBEsol and then RPBE and then r²SCAN (68 atoms): 2,042 s on 16 vCPUs (AMD EPYC).", "a core hole of a slab in VASP, in PBEsol and then RPBE and then r²SCAN, 7 runs (68 atoms): 1,355 to 2,700 s each on 16 vCPUs (AMD EPYC, Intel Xeon)."]}